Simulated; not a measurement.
{"formula": "Cs2LiIrBr6", "space_group": "P-3m1", "property": "Bader charges", "method": {"name": "r²SCAN+rVV10, with Bader's analysis of the density", "program": "our DFT code", "known_error": "In our tests on over 100 crystals, our DFT code's and VASP's mean charges of an element differed by 0.01 e in the median, and by about 0.3 e at most, in perchlorates, where our DFT code's match a calculation with all the electrons."}, "notes": ["A Bader charge is not an oxidation state: in a salt it's usually smaller, and in an alloy it also counts how the atoms share the space.", "Our own script averages the atoms' charges, and gives any maximum of the density on a bond between two like atoms of a non-metal or metalloid to those atoms.", "The values leave out spin–orbit coupling.", "The remaining notes are on the crystal's structure and ground state.", "In our tests on compounds of Rh, Ir, Pd, Pt or Au with oxygen or a halogen, the gap in r²SCAN+rVV10 was typically 30 to 50% narrower than HSE06's, which may itself be too wide.", "With spin–orbit coupling a gap in r²SCAN+rVV10 is usually too narrow, so it needn't be nearer the real one than the gap without."], "structure": {"cell": {"a": 7.444, "c": 6.305}, "sites": [["Cs", "2d", "1/3", "2/3", 0.2507], ["Li", "1a", 0, 0, 0], ["Ir", "1b", 0, 0, 0.5], ["Br", "6i", 0.1594, 0.8406, 0.7286]], "relaxed_in": "r²SCAN+rVV10", "starting_structure": "a calculated one, made by putting other elements into a structure from the Materials Project or the Crystallography Open Database and relaxing it with the learned potential PET-OMat"}, "values": {"mean_charges_e": {"Cs": 0.85, "Li": 0.9, "Ir": 0.68, "Br": -0.55}, "mean_basin_volumes_Å3": {"Cs": 37.3, "Li": 3.6, "Ir": 16.4, "Br": 34.6}}, "ground_state": {"method": "r²SCAN+rVV10", "program": "our DFT code", "energy_above_hull_meV_per_atom": 0, "magnetic_order": "none"}, "run_times": {"this_property": ["Our DFT code, r²SCAN+rVV10 single point with Bader charges (10 atoms, 150 k-points): 25 s on 4 vCPUs (Intel Xeon)."]}}